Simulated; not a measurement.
{"formula": "Zn2MnPN4", "space_group": "I-42m", "property": "band gap and magnetic moments under pressure", "method": {"name": "r²SCAN, from cells of slightly less and more volume with the shape and atoms relaxed, at 0 K", "program": "dft", "known_error": "In our tests of r²SCAN on nine mostly stiff crystals without moments, the gap's dE/d ln V was on average 1.0 eV from the measured one and its dE/dP 7 meV per GPa, though a soft crystal's error per GPa can be many times that, and those tests say nothing of a magnet's slopes."}, "notes": ["The remaining notes are on the crystal's structure and ground state.", "r²SCAN can choose the wrong magnetic order, or give one to a crystal that really has none."], "caution": "The crystal's structure or ground state is in some doubt; see the notes after the results.", "values": {"gap_slope_with_pressure_meV_per_GPa": 11.2, "gap_slope_with_log_volume_eV": -2.11, "least_direct_gap_slope_with_log_volume_eV": -1.68, "log_moment_slope_with_log_volume": 0.42, "hydrostatic_bulk_modulus_GPa": 188}, "structure": {"cell": {"a": 4.476, "c": 8.535}, "sites": [["Zn", "4d", 0, 0.5, 0.25], ["Mn", "2a", 0, 0, 0], ["P", "2b", 0, 0, 0.5], ["N", "8i", 0.2177, 0.2177, 0.3933]], "relaxed_in": "r²SCAN", "starting_structure": "a calculated one from the Alexandria database"}, "ground_state": {"method": "r²SCAN", "program": "dft", "energy_above_hull_meV_per_atom": 52, "band_gap_eV": 0.18, "magnetic_order": "antiferromagnetic"}, "notes_on_the_results": {"notes": ["With 1% less and more volume (steps of 0.01 in ln V), and the shape and atoms relaxed, in the same magnetic order, the pressure changes by +1.92 and −1.83 GPa, which is a bulk modulus of 188 GPa. Each 1% of volume changes a by 0.28% and c by 0.43%.", "The r²SCAN gap changes by +21 meV when squeezed and by −21 meV when stretched, so dE/d ln V is −2.11 eV and dE/dP is 11.2 meV per GPa.", "The least direct gap changes by +17 meV when squeezed and by −17 meV when stretched, so its dE/d ln V is −1.68 eV and its dE/dP is 9.0 meV per GPa.", "The integral of the spin density's size, which is 0.53 μB per atom, changes by −0.41% when squeezed and by +0.42% when stretched, so d ln m/d ln V is 0.42.", "The remaining notes are on the crystal's structure and ground state.", "Calculated moments can open a gap as narrow as this crystal's in one that is really a metal, as r²SCAN's do in TaSe₂, though a real gap may also be wider."]}, "run_times": {"this_property": ["r²SCAN relaxation in a fixed cell, 6 runs (16 atoms, 216 k-points, spin-polarised): from 19 s (1 step) to 43 s (5 steps) on 16 vCPUs, summing to 3.3 min.", "r²SCAN single point with band energies, 3 runs (16 atoms, 216 k-points, bands at 142 k-points, spin-polarised): 24 to 61 s each on 16 vCPUs, summing to 1.9 min.", "Together these used 83 vCPU-minutes."]}}